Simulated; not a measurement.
{"material": "amorphous Zn₆₅Al₁₄Si₁₃Sn₈ oxide", "nominal_atomic_percent": {"Al": 6.14, "O": 56.14, "Si": 5.7, "Sn": 3.51, "Zn": 28.51}, "how_its_cells_were_made": "The learned potential PET-MAD-S 1.6 cooled 6 melts of about 99 atoms (starting temperature 2400 to 2800 K) at 52 to 62 K/ps, with its pressure corrected to DFT's, to 45% of their starting temperature, and then to 300 K in a few ps. VASP, in r²SCAN+rVV10 without spin, then relaxed each glass's atoms and volume at 0 K. Springs kept the hot anions from pairing. So fast a quench leaves more disorder than a real glass has, and the composition may really crystallise or unmix.", "cells": 6, "density": {"method": "The volume that VASP's r²SCAN+rVV10 gave after the learned potential's quench.", "known_error": "It was 4% from the measured density (root mean square) in 45 oxide glasses and dense films.", "g_per_cm3": 4.89}, "thermal_conductivity": {"method": "Calculated by the harmonic theory of Allen and Feldman, in r²SCAN+rVV10 without spin, by our plane-wave PAW DFT code. That relaxed each cell's atoms again at its volume, to 0.003 eV/Å, and found its force constants by perturbation theory, at 500 eV and Γ. They were interpolated to 4×4×4 wavevectors, with the long-ranged forces of the Born charges. A mode's diffusivity sums its couplings to the others by the heat flux, and we gave that sum's delta function a Gaussian's standard deviation of 1.1 meV, which is four spacings of the lower half of the modes. The modes have Bose–Einstein statistics, and the structure is frozen at every temperature. Anharmonicity, the long free paths of sound waves, any electrons' heat and a film's interfaces are left out.", "known_error": "It usually reads low, and it failed its check on films. For about 55 bulk oxide glasses at room temperature, it gave a median 0.8 of the measured value, and 0.65 to 1.1 for eight in ten. About a quarter of those were measured as diffusivities, which we multiplied by our own heat capacities. For 19 oxide and nitride films the median was 0.8 too, but that range was 0.5 to 1.6, and it predicted the changes between one laboratory's films no better than assuming none. In–Zn and In–Ga–Zn oxides read 0.45 to 0.75, and no oxide of Hf or Zr could be checked. Other temperatures are nearly unchecked, and the cold values can be much lower still, as Si₃N₄'s was at 100 K.", "numerical_tests": "In tests on three to fourteen oxide cells each, other k-points, a higher cutoff or HSE06 moved the value at 300 K by under 2%. Twice the atoms moved Al₂O₃'s by 2%, and SiO₂'s by −1 ± 8%. VASP's force constants, with our own sum, agreed within 3% in two cells.", "at_300_k_w_per_m_k": 0.734, "its_standard_error_over_the_cells": 0.01, "by_cell_at_300_k_w_per_m_k": {"1": 0.766, "2": 0.766, "3": 0.697, "4": 0.723, "5": 0.748, "6": 0.704}, "thermal_diffusivity_at_300_k_mm2_per_s": 0.285, "by_temperature_w_per_m_k": {"100 K": 0.428, "150 K": 0.555, "200 K": 0.638, "250 K": 0.694, "300 K": 0.734, "400 K": 0.783, "500 K": 0.81, "600 K": 0.827}}, "minimum_thermal_conductivity": {"method": "Cahill and Pohl's formula, for comparison, with the speeds of sound from Voigt's averages of VASP's r²SCAN+rVV10 elastic constants. For those a learned potential proposed how the ions follow a strain.", "known_error": "For about 75 oxides and nitrides, the value at 300 K was a median 1.0 times the measured one, and 0.7 to 1.6 for eight in ten. Such cells' Young's moduli average about a fifth under the measured ones, so the speeds are probably a tenth low.", "longitudinal_and_transverse_speeds_km_per_s": [5.53, 2.81], "at_300_k_w_per_m_k": 1.0, "at_high_temperature_w_per_m_k": 1.2}, "thermodynamics": {"method": "Our harmonic sums over the same r²SCAN+rVV10 modes of our DFT code, at constant volume.", "known_error": "They weren't checked against measurements. They leave out anharmonicity, expansion, the glass transition and the configurational entropy.", "heat_capacity_j_per_g_k": {"100 K": 0.233, "150 K": 0.336, "200 K": 0.417, "250 K": 0.479, "300 K": 0.526, "400 K": 0.588, "500 K": 0.625, "600 K": 0.648}, "vibrational_entropy_at_300_k_j_per_k_and_mole_of_atoms": 20.2, "zero_point_energy_mev_per_atom": 71.5}, "vibrations": {"method": "Our sums over the same harmonic r²SCAN+rVV10 modes and Allen–Feldman diffusivities of our DFT code, with the cells pooled. A participation ratio is 1 where all atoms share a mode's energy equally.", "known_error": "They weren't checked against measurements. In four cells of various glasses, VASP's wavenumbers agreed within about 5 cm⁻¹ (root mean square). So small a cell describes the lowest band poorly, and overstates a localised mode's participation ratio.", "columns": ["per cent of the modes", "their mean diffusivity in mm²/s", "per cent of the conductivity at 300 K", "their mean participation ratio at Γ", "per cent of the infrared intensity at Γ, by the Born charges of every cell"], "by_wavenumber_per_cm": {"0 to 100": [10.3, 0.496, 23.9, 0.24, 1.4], "100 to 200": [20.9, 0.378, 35.9, 0.34, 5.3], "200 to 300": [14.5, 0.257, 15.8, 0.38, 8.6], "300 to 400": [12.0, 0.19, 8.6, 0.31, 12.1], "400 to 500": [11.4, 0.191, 7.1, 0.27, 15.1], "500 to 600": [11.0, 0.173, 5.3, 0.22, 15.6], "600 to 700": [7.1, 0.12, 1.9, 0.14, 8.7], "700 to 800": [4.0, 0.075, 0.6, 0.08, 7.9], "800 to 900": [4.0, 0.073, 0.4, 0.07, 10.0], "900 to 1000": [3.4, 0.096, 0.4, 0.07, 10.4], "1000 to 1100": [1.1, 0.1, 0.1, 0.04, 3.9], "1100 to 1200": [0.2, 0.05, 0.0, 0.02, 1.0]}}, "dielectric_response": {"method": "Perturbation theory in r²SCAN+rVV10 by our DFT code, on a shifted 2×2×2 mesh, with the ions' part from the harmonic modes at Γ. One soft mode can dominate that part in a cell, so these are medians over every cell.", "known_error": "These weren't themselves checked against measurements. In 356 oxide cells both constants were a median 2% above those of a method in VASP, whose static constant erred by about 25% against measured oxides. That one was 1.6 to 1.8 times too high for five of nine films with much La or Zr, and only 0.4 to 0.6 of the four highest measured constants, those of Nb₂O₅, SrTa₂O₆, LaLuO₃ and a bismuth borate.", "electronic_dielectric_constant": 3.56, "static_dielectric_constant": 11.8, "mean_born_charges_e": {"Al": 2.72, "O": -1.94, "Si": 3.22, "Sn": 3.81, "Zn": 2.12}}, "run_times": ["r²SCAN+rVV10 relaxation, perturbation theory with a field and Allen–Feldman sums in our DFT code, 6 runs (98 to 103 atoms): 316 to 643 s each on 16 vCPUs (AMD EPYC, Intel Xeon)."]}